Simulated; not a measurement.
{"formula": "KCaTmBr6", "space_group": "P-31c", "property": "electric field gradients and quadrupole couplings", "method": {"name": "r²SCAN+rVV10", "program": "our DFT code", "known_error": "In our tests on 74 crystals, 83 quadrupole couplings of various elements lay typically 10% from the measured ones, and within 25% four times in five, though small ones can be far off."}, "notes": ["The gradients are for atoms at rest. Vzz is the tensor's principal value of largest size. A coupling is the size of eQVzz/h, for the isotope's tabulated quadrupole moment Q (Stone, IAEA, INDC(NDS)-0833, 2021).", "Any hyperfine field from the 4f moments of Tm is left out.", "The remaining notes are on the crystal's structure and ground state.", "Tm is calculated as trivalent, with its 4f electrons held in the core, so their moment and levels are left out. Its PAW file is pslibrary's, regenerated with an added f projector that was set by agreement with VASP.", "Tm's empty 4f level may really lie below the conduction band, and narrow the gap.", "The gap in r²SCAN+rVV10 is usually too narrow, unless a real 4f level lies inside it."], "structure": {"cell": {"a": 7.293, "c": 13.608}, "sites": [["K", "2b", 0, 0, 0], ["Ca", "2c", "1/3", "2/3", 0.25], ["Tm", "2d", "2/3", "1/3", 0.25], ["Br", "12i", 0.0132, 0.3743, 0.6323]], "relaxed_in": "r²SCAN+rVV10", "starting_structure": "a calculated one from the Alexandria database"}, "values": {"sites": {"K": {"Vzz_1e21_V_per_m2": 0.0}, "Ca": {"Vzz_1e21_V_per_m2": 0.28, "asymmetry": 0.0, "isotope": "43Ca", "quadrupole_coupling_size_MHz": 0.281, "highest_NQR_line_MHz": 0.06}, "Tm": {"Vzz_1e21_V_per_m2": null}, "Br": {"Vzz_1e21_V_per_m2": -8.24, "asymmetry": 0.8, "Vzz_axis": "at 87° to its shortest bond (to Tm)", "isotope": "79Br", "quadrupole_coupling_size_MHz": 61.5, "highest_NQR_line_MHz": 33.9}}}, "ground_state": {"method": "r²SCAN+rVV10", "program": "our DFT code", "energy_above_hull_meV_per_atom": 6, "magnetic_order_without_4f_moments": "none"}, "notes_on_the_results": {"notes": ["In 10²¹ V/m², Vzz comes out as −0.81 (asymmetry 0.00) at Tm. That isn't given as a value, since the 4f electrons are frozen as a round shell, which leaves out their own gradient.", "By Löwdin's projections, Br's p orbital along the axis of Vzz holds 1.88 electrons, and the two across it 1.81 each on average. These counts move charge from anions to cations, so they compare only between sites with like neighbours, and to about 0.03 electron. In our tests an imbalance of under 0.2 electron followed the gradient poorly.", "At K, Vzz is under 0.005 in size, and is counted as zero."]}, "run_times": {"this_property": ["Our DFT code, r²SCAN+rVV10 single point with electric field gradients (18 atoms, 75 k-points): 6 s on 16 vCPUs (AMD EPYC).", "Our DFT code, r²SCAN+rVV10 single point (18 atoms, 75 k-points): 11 s on 16 vCPUs (AMD EPYC).", "Together these used 4.5 vCPU-minutes."]}}